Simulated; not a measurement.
{"formula": "CdZn3Se4", "space_group": "P-4m2", "property": "electric field gradients and quadrupole couplings", "method": {"name": "r²SCAN+rVV10", "program": "dft", "known_error": "In our tests on 74 crystals, 83 quadrupole couplings of various elements lay typically 10% from the measured ones, and within 25% four times in five, though small ones can be far off."}, "notes": ["The gradients are for atoms at rest. Vzz is the tensor's principal value of largest size. A coupling is the size of eQVzz/h, for the isotope's tabulated quadrupole moment Q (Stone, IAEA, INDC(NDS)-0833, 2021). A site's number counts its element's sites in the structure's order.", "The remaining notes are on the crystal's structure and ground state.", "The gap in r²SCAN+rVV10 is typically 20 to 30% too narrow, by our tests."], "values": {"sites": {"Cd": {"Vzz_1e21_V_per_m2": -4.63, "asymmetry": 0.0}, "Zn1": {"Vzz_1e21_V_per_m2": 0.61, "asymmetry": 0.0, "Vzz_axis": "along c", "isotope": "67Zn", "quadrupole_coupling_size_MHz": 1.81, "highest_NQR_line_MHz": 0.542}, "Zn2": {"Vzz_1e21_V_per_m2": 0.57, "asymmetry": 0.72, "Vzz_axis": "along c", "isotope": "67Zn", "quadrupole_coupling_size_MHz": 1.69, "highest_NQR_line_MHz": 0.469}, "Se1": {"Vzz_1e21_V_per_m2": -4.66, "asymmetry": 0.27}, "Se2": {"Vzz_1e21_V_per_m2": -1.54, "asymmetry": 0.16}}}, "structure": {"cell": {"a": 4.051, "c": 11.604}, "sites": [["Cd", "1a", 0, 0, 0], ["Zn", "1d", 0, 0, 0.5], ["Zn", "2f", 0.5, 0.5, 0.2616], ["Se", "2g", 0, 0.5, 0.1432], ["Se", "2g", 0, 0.5, 0.6192]], "relaxed_in": "r²SCAN+rVV10", "starting_structure": "a calculated one from the Alexandria database"}, "ground_state": {"method": "r²SCAN+rVV10", "program": "dft", "energy_above_hull_meV_per_atom": 10, "magnetic_order": "none"}, "run_times": {"this_property": ["r²SCAN+rVV10 single point with electric field gradients (8 atoms, 196 k-points): 9 s on 4 vCPUs (AMD EPYC)."]}}